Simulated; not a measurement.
{"formula": "Rb2PbZr3O8", "space_group": "R3m", "property": "effective masses", "method": {"name": "r²SCAN without spin–orbit coupling or phonons, as the bare bands' conductivity masses, averaged over each edge's carriers at 300 K", "program": "The DFT code and BoltzTraP2 26.3.1"}, "notes": ["A carrier's mass is the harmonic mean over directions.", "The distance to the next band is the least at one k-point, among the states within 0.1 eV of the edge.", "Spin–orbit coupling on its heavy atoms can change the masses markedly.", "Coordinates of k are in the reciprocal axes of the conventional cell.", "The remaining notes are on the crystal's structure and ground state.", "The gap in r²SCAN is typically 20 to 30% too narrow, by our tests.", "With spin–orbit coupling a gap in r²SCAN is usually too narrow, so it needn't be nearer the real one than the gap without."], "caution": "Some of these results are doubtful; see the notes after them.", "values": {"electron_mass_mₑ": 2.6, "electron_masses_by_direction_mₑ": {"in the ab plane": 2.8, "along c": 2.3}, "electron_density_of_states_mass_mₑ": 5.1, "effective_density_of_conduction_states_at_300_K_per_cm3": 2.9e+20, "conduction_bottom_at": "Γ", "distance_to_the_next_conduction_band_eV": 0.0, "hole_mass_mₑ": 3.3, "hole_masses_by_direction_mₑ": {"in the ab plane": 6.8, "along c": 1.6}, "hole_density_of_states_mass_mₑ": 9.0, "effective_density_of_valence_states_at_300_K_per_cm3": 6.7e+20, "valence_top_at": "near k = (0, 0.19, 1.47)", "distance_to_the_next_valence_band_eV": 0.22}, "structure": {"cell": {"a": 6.508, "c": 20.441}, "sites": [["Rb", "3a", 0, 0, 0], ["Rb", "3a", 0, 0, 0.3654], ["Pb", "3a", 0, 0, 0.6029], ["Zr", "9b", 0.1696, 0.8304, 0.8308], ["O", "3a", 0, 0, 0.2206], ["O", "3a", 0, 0, 0.7841], ["O", "9b", 0.1469, 0.8531, 0.1142], ["O", "9b", 0.1766, 0.8234, 0.5541]], "relaxed_in": "r²SCAN", "starting_structure": "a calculated one from the Alexandria database"}, "ground_state": {"method": "r²SCAN", "program": "dft", "energy_above_hull_meV_per_atom": 61, "magnetic_order": "none"}, "notes_on_the_results": {"notes": ["Two bands meet at the conduction bottom, to within 5 meV.", "HSE06 puts the conduction bottom at zone-boundary point k = (0, 0, 1.5), so the electrons' masses may differ from these.", "With spin–orbit coupling the conduction bottom is at a point near k = (0.01, 0, 1.49), so the electrons' masses may differ from these."], "on_the_method": {"known_error": "We have no test on bands as narrow as its holes', whose masses depend strongly on the functional, and whose real carriers often hop as small polarons."}}, "run_times": {"this_property": ["r²SCAN single point with band energies, 2 runs (14 atoms, 50 k-points): 11 s (bands at 1 k-point) and 24 s (bands at 32 k-points) on 4 vCPUs (Intel Xeon).", "r²SCAN single point with band energies, 4 runs (14 atoms, 50 k-points): from 7 s (bands at 156 k-points) to 34 s (bands at 320 k-points) on 16 vCPUs, summing to 88 s.", "BoltzTraP2, band interpolation and Boltzmann transport (14 atoms, 6 bands, 364 irreducible k-points): 4 s on 4 vCPUs (Intel Xeon).", "Together these used 26 vCPU-minutes."]}}